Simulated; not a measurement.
{"formula": "YMg11Pd", "space_group": "C2/m", "property": "optical response and colour of a metal", "method": {"name": "r²SCAN", "program": "dft", "known_error": "In our tests on 21 metals, its reflectance near 633 nm missed the measured one by 4 percentage points in the median, but by 19 to 28 in copper, TiN and AuAl₂, and in an earlier test by 38 in VN."}, "notes": ["The spectrum is that of independent particles, without local fields or spin–orbit coupling. The free electrons' damping isn't calculated, but taken as 0.1 eV. The transitions between bands are smeared by 0.1 eV, and their lifetimes, which would smooth peaks and dips, are left out.", "A reflectance is a flat surface's at normal incidence, and the colour is that of its mirror reflection in daylight. They and ε are means over polarisations. The film is free-standing and has that mean ε, and the sunlight is AM1.5G. The sphere is far smaller than the wavelength, and a value for a range is a mean over photon energy. The dip is the lowest clear local minimum from 390 to 750 nm, and its place is only rough.", "The lowest plasmon is taken as the first energy at which ε₁ rises through zero with an ε₂ under 2, or under 5 if that zero is sharp. The strongest peak of energy loss can lie far higher. Over 8 eV ε₁ often grazes zero, so the plasmon can be many eV wide, and another zero could have counted. Its energy hasn't been tested against measurement."], "structure": {"cell": {"a": 5.682, "b": 14.29, "c": 7.597, "beta": 110.87}, "sites": [["Y", "2a", 0, 0, 0], ["Mg", "2c", 0, 0, 0.5], ["Mg", "4e", 0.25, 0.25, 0], ["Mg", "8j", 0.0961, 0.3978, 0.2181], ["Mg", "8j", 0.1903, 0.1683, 0.359], ["Pd", "2d", 0, 0.5, 0.5]], "relaxed_in": "r²SCAN", "starting_structure": "a calculated one from the Alexandria database"}, "values": {"unscreened_plasma_energy_of_free_electrons_eV": 4.61, "least_unscreened_plasma_energy_over_polarisations_eV": 4.45, "polarisation_of_plasmon_and_onset": "none, as they are those of the mean ε", "lowest_plasmon_eV": 11.02, "interband_onset_eV": null, "reflectance_percent": {"450 nm": 74, "550 nm": 71, "633 nm": 69, "650 nm": 70}, "permittivity_at_633_nm": {"ε1": -14, "ε2": 20}, "dip_in_reflectance": {"wavelength_nm": 620, "reflectance_percent": 69}, "interband_ε2": {"0.5 eV": 114, "0.75 eV": 66, "1 eV": 37, "1.25 eV": 27, "1.5 eV": 26, "2 eV": 20, "3 eV": 7.4, "5 eV": 2.0}, "plasmonic_quality_−ε1/ε2_at_633_nm": 0.68, "colour_CIELAB": {"L*": 87, "a*": 0, "b*": -3, "C*": 3}, "sunlight_absorbed_by_an_opaque_piece_percent": 25, "daylight_through_a_10_nm_film_percent": 20, "width_of_hyperbolic_range_eV": 0.0, "absorption_of_a_small_sphere_in_water_um2_per_um3": {"400 to 700 nm": 13, "700 to 1350 nm": 3.7}, "mean_interband_ε2_from_800_to_2500_nm": 48}, "ground_state": {"method": "r²SCAN", "program": "dft", "energy_above_hull_meV_per_atom": 20, "magnetic_order": "none"}, "notes_on_the_results": {"notes": ["The free electrons' plasma energy is 4.61 eV (4.9 at 3° from a, 4.5 nearly perpendicular to the ab plane and 4.5 along b). With the transitions between bands, the lowest plasmon lies at 11.02 eV, where the mean ε₁ rises through zero and ε₂, with the free electrons' part, is 0.29.", "The mean ε₂ of the transitions between bands is already over 1 at 0.3 eV, the lowest energy that is looked at, so no onset is given. A clear window, in which it stays under 1 just above the plasmon, is looked for only where the plasmon lies under 5 eV.", "At 633 nm, depending on the polarisation, the reflectance runs from 67 to 72%, a contrast of 6 points by the unrounded values.", "The absorption of a small sphere of it in water has no strong, clear peak between 0.5 and 5 eV, but rises to 248 μm² per μm³ by 5 eV. The sphere's plasmon needs ε₁ near −3.5 and a small ε₂."]}, "run_times": {"this_property": ["r²SCAN single point with independent-particle optics (13 atoms, 240 k-points, 165 bands, k·p interpolation between the k-points): 83 s on 16 vCPUs (AMD EPYC)."]}}